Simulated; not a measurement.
{"formula": "CsCdPdF6", "space_group": "Imma", "property": "electric field gradients and quadrupole couplings", "method": {"name": "r²SCAN", "program": "dft", "known_error": "In our tests on 74 crystals, none a known magnet or with a U, 83 quadrupole couplings lay typically 10% from the measured ones, but small ones can be far off, and in four salts with nearly degenerate d orbitals Fe's Mössbauer splittings were mostly 1.6 to 3 times too large."}, "notes": ["The gradients are for atoms at rest. Vzz is the tensor's principal value of largest size. A coupling is the size of eQVzz/h, for the isotope's tabulated quadrupole moment Q (Stone, IAEA, INDC(NDS)-0833, 2021). A site's number counts its element's sites in the structure's order.", "The gradients are those of the magnetic state, whose order, uneven filling of the orbitals or slight distortion can give a site a gradient or an asymmetry that the structure's symmetry forbids. Where it makes a site's atoms differ, the largest is given. An NQR line leaves out the hyperfine field of that order, which would split it.", "The remaining notes are on the crystal's structure and ground state.", "r²SCAN can choose the wrong magnetic order, or give one to a crystal that really has none."], "caution": "Some of these results are doubtful; see the notes after them.", "structure": {"cell": {"a": 7.574, "b": 8.271, "c": 10.358}, "sites": [["Cs", "4e", 0, 0.25, 0.6452], ["Cd", "4c", 0.25, 0.25, 0.25], ["Pd", "4a", 0, 0, 0], ["F", "4e", 0, 0.25, 0.3494], ["F", "4e", 0, 0.25, 0.9642], ["F", "16j", 0.1839, 0.0263, 0.1313]], "relaxed_in": "r²SCAN", "starting_structure": "a calculated one from the Alexandria database"}, "values": {"sites": {"Cs": {"Vzz_1e21_V_per_m2": 3.23, "asymmetry": 0.94, "Vzz_axis": "along a", "isotope": "133Cs", "quadrupole_coupling_size_MHz": 0.268, "highest_NQR_line_MHz": 0.052}, "Cd": {"Vzz_1e21_V_per_m2": 10.6, "asymmetry": 0.78}, "Pd": {"Vzz_1e21_V_per_m2": null}, "F1": {"Vzz_1e21_V_per_m2": 7.06, "asymmetry": 0.84}, "F2": {"Vzz_1e21_V_per_m2": 18.0, "asymmetry": 0.08}, "F3": {"Vzz_1e21_V_per_m2": 16.0, "asymmetry": 0.3}}}, "ground_state": {"method": "r²SCAN", "program": "dft", "energy_above_hull_meV_per_atom": 43, "magnetic_order": "antiferromagnetic"}, "notes_on_the_results": {"notes": ["In 10²¹ V/m², Vzz comes out as −19.5 (asymmetry 0.02) at Pd. That isn't given as a value, since it's what is left of large parts that cancel, on which our codes have disagreed.", "Where the asymmetry is near 1, Vzz's sign and axis say little.", "The remaining notes are on the crystal's structure and ground state.", "Without a U, the gap in r²SCAN of a compound with moments on an open d shell can be several times too narrow."]}, "run_times": {"this_property": ["r²SCAN single point with electric field gradients (36 atoms, 72 k-points, spin-polarised): 35 s on 16 vCPUs (Intel Xeon)."]}}